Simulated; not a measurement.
{"property": "binding of a point defect to a dislocation", "host": "InP", "host_structure": "zinc-blende", "dislocation": "90° Shockley partial", "burgers_vector": "1/6⟨112⟩, 2.41 Å long", "line": "⟨110⟩", "glide_plane": "{111}", "core": "In core", "form": "glide set, with the double-period reconstruction", "defect": "Mg in place of In", "series": ["Substitutes for In, and its vacancy, at the 90° Shockley partial (In core; double period) in InP, by defect", "Mg in place of In at the dislocations of InP, by dislocation"], "definition": "The defect's energy in the perfect crystal less that at its best place found at the core, each over the same cell without it, so that a positive value means attraction. The defect is defined by the atoms added and removed, and may take any shape. The main value has the Fermi level 64% of the way up each method's own gap, which is about as near to the middle as the clean cores stay neutral in HSE06, and on each side the charge that HSE06 makes stable there, among those found. The cores' own bands keep their filling.", "cell": "A periodic cell of 576 atoms, 16.7 Å long along the line, has two straight dislocations of opposite sign, joined by a ribbon of intrinsic stacking fault. Each lies 20 Å from the nearest other, and the cell was strained to cancel its mean stress, except along the line. The two cores are chemically unlike, and can carry opposite charges, which shifts each one's electrostatic potential. One dislocation takes the defect.", "method": "Plane-wave PAW DFT in our DFT code, at 0 K, with no vibrations or spin–orbit coupling. Every run has a cutoff of 330 eV (the middle of its fade, and below the program's default for many elements) and Gaussian smearing of 0.01 eV. r²SCAN relaxed the structures, at its own lattice. The values in HSE06 and a dielectric-dependent r²SCAN hybrid (10.3% exact exchange, which is 1/ε∞ in r²SCAN) are single points on those. Each supercell's energy follows our DFT code's search for lower electronic states, magnetic ones included. The reference is a perfect supercell of 576 atoms with the same length along the line. Forces are under 0.02 eV/Å, at the k-point (¼, ¼, ¼). Charged cells have Kumagai and Oba's correction, with r²SCAN's static permittivity (a mean of 12.7), and the two cells are aligned by the potential at the atoms farthest from the cores. A charge counts only where our own test finds its carriers bound to the defect, and not spread through the cell or along a core. A carrier that only a hybrid's own relaxation would trap is missed.", "search": "At the core the learned potential PET-MAD made 64 relaxations, from unlike sites and from random leaps. At each charge of the main search another learned potential relaxed 44 starts. DFT relaxed 33 structures: the lowest of those and some sites picked for their strain or bonding, and at other charges its own lowest and some with a bond opened, and some for their likeness to the crystal's best. The perfect crystal was searched likewise, with 3 in DFT.", "known_errors": "This kind of calculation missed its small check against measurements. In Si, r²SCAN binds neutral O 44% and neutral B 90% more strongly than measured, and neutral Au 53% more weakly, though measurements average over sites. A weaker check of sites, mostly against images of nitride alloys, passed with 9 of 10: in eight cases in GaN, AlN and diamond (four from one experiment) r²SCAN puts the solute on the observed side of the core, as its size alone would, and in GaN it picks the dislocation that gathers more Al, but not the one that gathers more Mg. Binding energies in other hosts, and the charge levels, are unchecked. In 15 repeats, a cell with 1.8 times the atoms changed r²SCAN's binding by 0.025 eV (3%) on average, and by up to 0.08 eV (20%) for a charged dopant in GaAs. In 5, a longer line changed it by 0.016 eV (1%) on average. In 29 random cases, two searches from different seeds, one twice as wide and neither with exchanges of atoms, gave main values within 0.05 eV in 25. For a vacancy and an interstitial in SiC they differed by 0.6 and 0.7 eV (19 and 66%). In 6 cases the energy at some charge differed by over 0.1 eV, so the other charges and the levels are less sure. On 67 bindings in 14 semiconductors, r²SCAN in VASP differed by 0.024 eV (2%) on average, and at most by 0.18 eV (43%), for Cu in InP. That leaves out five in which VASP ended in another spin state, and those in which it gave no value. In 58 tests of r²SCAN, PBEsol and RPBE on small cells, these settings gave forces within 0.5% of those at 600 eV with the default cores.", "doubts": ["A charged defect's binding here includes the electrostatic potential of a charged line, which depends on the distance to the other core, and in a real crystal on its screening."], "charge": {"at_the_core": 1, "in_the_perfect_crystal": -1}, "binding_energy_eV": {"r²SCAN": 0.33, "HSE06": 0.5, "dielectric-dependent r²SCAN hybrid": 0.29}, "agreement": "All find attraction. They span 0.21 eV, or 56% of their mean size.", "by_charge": {"+3": {"r²SCAN at the core": "3 P at 2.44–2.50 Å, 0.0 μB, but not stable while the clean core is neutral, so the core itself may hold these carriers", "r²SCAN in the perfect crystal": "not calculated"}, "+2": {"r²SCAN at the core": "3 P at 2.45–2.47 Å, 1.0 μB, but not stable while the clean core is neutral, so the core itself may hold these carriers", "r²SCAN in the perfect crystal": "not calculated"}, "+1": {"r²SCAN at the core": "3 P at 2.45–2.47 Å, 0.0 μB", "r²SCAN in the perfect crystal": "leaves holes in a band"}, "0": {"r²SCAN at the core": "4 P at 2.56–2.60 Å, 1.0 μB", "r²SCAN in the perfect crystal": "leaves holes in a band"}, "−1": {"r²SCAN at the core": "4 P at 2.55–2.62 Å, 0.0 μB", "r²SCAN in the perfect crystal": "4 P at 2.53 Å, 0.0 μB", "binding_eV": {"r²SCAN": 0.0, "HSE06": 0.0}}}, "charge_levels": {"about": "Transitions between the charges that count, in eV above the perfect crystal's valence edge, so with no shallow, hydrogen-like ones. HSE06 has only the charges that r²SCAN makes stable in or near its gap, at the core or in the crystal. The core's are given only within the window in which the clean core stays neutral, as judged by the clean array's bands and by opening a bond to trap two carriers.", "r²SCAN": {"crystal's_gap": 1.03, "in_the_perfect_crystal": "none found", "window": [0.54, 1.03], "at_the_core": {"+1/−1": 0.83}, "binding_eV_with_the_Fermi_level_at_the_window's_ends": [0.57, 0.0]}, "HSE06": {"crystal's_gap": 1.36, "in_the_perfect_crystal": "none found", "window": [0.82, 1.35], "at_the_core": {"+1/−1": 1.12}, "binding_eV_with_the_Fermi_level_at_the_window's_ends": [0.6, 0.0]}}, "by_place": {"about": "r²SCAN's binding at each unlike place that it relaxed, with the charge −1 there and in the perfect crystal. It leaves out 5 where the defect didn't hold that charge or the other dislocation changed, which may be lower.", "columns": ["x from the core's middle (Å)", "y", "the clean site's volume (% over the crystal's)", "nearest atoms", "binding (eV)"], "rows": [[-0.4, -2.5, 6.3, "4 P at 2.55–2.62 Å", 0.0], [9.4, -9.4, 0.0, "4 P at 2.52–2.53 Å", 0.0, "between the dislocations"], [-0.1, -2.5, 5.4, "4 P at 2.54–2.67 Å", -0.04], [2.1, 4.2, -2.6, "4 P at 2.49–2.52 Å", -0.32], [-1.5, 4.3, -4.2, "4 P at 2.50–2.53 Å", -0.36]]}, "structures_in_r²SCAN": {"about": "Of the main states. Atoms are given in Å from the guest, with z along the line, and at the core y normal to {111}. The crystal's nearest neighbours are 2.56 Å apart. A Löwdin charge depends on its basis, and suits only a comparison of the two places.", "clean_core": {"period_ang": 8.35, "in_8.35_ang_of_line": {"rings_of_3_4_5_or_7_atoms": {"5": 4, "7": 8}, "atoms_without_their_four_usual_neighbours": {"In bonded to 1 In and 3 P": 4}}, "shortest_and_longest_bonds_ang": {"In–P": [2.5, 2.69], "In–In": [2.79, 2.79]}, "least_and_greatest_bond_angle_deg": [94, 139]}, "at_the_core": {"ang_from_the_core's_middle": 3.9, "side": "the extra half-plane's (compressed)", "clean_site's_Voronoi_volume_percent_over_the_crystal's": 7.6, "clean_site's_neighbours": {"In": 1, "P": 3}, "electron's_potential_energy_at_the_clean_site_over_the_far_atoms'_eV": 0.68, "nearest_atoms": "3 P at 2.45–2.47 Å", "ang_off_its_site": 0.47, "host_atoms_that_moved_over_0.3_bonds": 0, "Lowdin_charge_e": 1.42, "moment_added_to_the_cell_muB": 0.0, "charge_correction_eV": 0.06, "atoms": ["Mg 0.00 0.00 0.00", "P -0.80 -1.07 -2.05", "P -0.02 2.45 0.01", "P -0.76 -1.04 2.11", "In -3.20 -0.21 2.12", "In -3.22 -0.22 -2.08", "In 3.40 0.03 2.01", "In 2.33 3.30 -0.04", "In -1.18 3.26 -2.09", "In -1.18 3.27 2.10", "In -0.35 -3.59 -2.04", "In -0.33 -3.57 2.12", "P 4.06 -0.96 -0.20", "In 0.18 -0.22 -4.19", "In 0.20 -0.16 4.26", "P 1.06 -4.29 0.04", "P -4.38 -1.07 0.03"]}, "in_the_perfect_crystal": {"nearest_atoms": "4 P at 2.53 Å", "ang_off_its_site": 0.01, "host_atoms_that_moved_over_0.3_bonds": 0, "Lowdin_charge_e": 1.43, "moment_added_to_the_cell_muB": 0.0, "charge_correction_eV": 0.05, "atoms": ["Mg 0.00 0.00 0.00", "P 1.19 -0.84 2.06", "P 1.19 -0.84 -2.06", "P -2.38 -0.84 0.00", "P 0.00 2.53 0.00", "In -2.42 -3.37 0.00", "In 0.03 -0.01 4.15", "In -3.60 -0.02 2.06", "In -3.60 -0.01 -2.06", "In 1.21 -3.37 2.10", "In 1.21 -3.37 -2.10", "In 0.03 -0.01 -4.15", "In -1.18 3.41 -2.05", "In -1.18 3.41 2.06", "In 3.58 -0.02 -2.10", "In 3.58 -0.01 2.10", "In 2.37 3.41 0.00"]}}, "run_times": ["r²SCAN relaxation of the host alone in the dipole's cell, with a search for lower electronic states, in our DFT code (576 atoms): 53 s on one H100.", "a search of a defect's sites and shapes, with the learned potential PET-MAD, 2 runs (576 atoms): 178 to 186 s each on 16 vCPUs (AMD EPYC, Intel Xeon).", "r²SCAN relaxation of the defect in the dipole's cell, with a search for lower electronic states, in our DFT code, 33 runs (576 atoms): 50 to 366 s each on one H100.", "relaxations with a learned potential, and not DFT, 8 runs (576 atoms): 3 to 8 s each on one shared H100.", "r²SCAN relaxation of the host after the guest has left, in the dipole's cell, with a search for lower electronic states, in our DFT code (576 atoms): 64 s on one H100.", "HSE06 single point of the defect in the dipole's cell, with a search for lower electronic states, in our DFT code, 3 runs (576 atoms): 126 to 130 s each on one H100.", "HSE06 single point of the host alone in the dipole's cell, with a search for lower electronic states, in our DFT code (576 atoms): 114 s on one H100.", "r²SCAN relaxation of carriers that the clean core traps, in the dipole's cell, with a search for lower electronic states, in our DFT code (576 atoms): 54 s on one H100.", "HSE06 single point of carriers that the clean core traps, in the dipole's cell, with a search for lower electronic states, in our DFT code (576 atoms): 113 s on one H200.", "r²SCAN relaxation of carriers that the clean core traps, in the dipole's cell, with a search for lower electronic states, in our DFT code (576 atoms): 85 s on one H200.", "dielectric-dependent r²SCAN hybrid single point of the defect in the dipole's cell, with a search for lower electronic states, in our DFT code (576 atoms): 176 s on one H100.", "dielectric-dependent r²SCAN hybrid single point of the host alone in the dipole's cell, with a search for lower electronic states, in our DFT code (576 atoms): 139 s on one H200.", "r²SCAN relaxation of the host alone in the perfect supercell, with a search for lower electronic states, in our DFT code (576 atoms): 46 s on one H100.", "r²SCAN relaxation of the defect in the perfect supercell, with a search for lower electronic states, in our DFT code, 3 runs (576 atoms): 54 to 100 s each on one H100.", "HSE06 single point of the defect in the perfect supercell, with a search for lower electronic states, in our DFT code (576 atoms): 132 s on one H100.", "HSE06 single point of the host alone in the perfect supercell, with a search for lower electronic states, in our DFT code (576 atoms): 111 s on one H200.", "dielectric-dependent r²SCAN hybrid single point of the defect in the perfect supercell, with a search for lower electronic states, in our DFT code (576 atoms): 166 s on one H100.", "dielectric-dependent r²SCAN hybrid single point of the host alone in the perfect supercell, with a search for lower electronic states, in our DFT code (576 atoms): 148 s on one H200."]}